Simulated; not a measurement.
{"formula": "CaY2O4", "space_group": "Cmcm", "property": "point defect", "of": {"defect": "Y on Ca's site"}, "method": {"name": "DD-RSH-CAM supercell at one k-point, with the atoms held where r²SCAN left them after a search in PBEsol, and corrected for its size", "program": "VASP 6.6.1, with our DFT code for the band gap and the permittivities, and pydefect 0.10.1 for the correction"}, "notes": ["Charges from +1 to −1 were calculated, in a supercell of 70 atoms whose images lie 9.9 Å apart. There, at one mean-value k-point, away from Γ, VASP relaxed ten defect structures with PBEsol, and then, with r²SCAN, the best at each charge that the defect held. A relaxation stops, often at its first step in the second functional, once it is predicted to gain under 4 meV more in the first or 8 meV in the second, and that gain is counted. One that runs out of steps may have up to 50 meV left. The size correction (after Kumagai and Oba) uses a static permittivity of 17 to 45 by axis.", "Only the nearest neighbours are listed, so longer bonds may be left out.", "The remaining notes are on the crystal's structure and ground state.", "The gap in r²SCAN is typically 20 to 30% too narrow, by our tests."], "caution": "Some of these results are doubtful; see the notes after them.", "values": {"host_band_gap_eV": 6.18, "stable_charges": [1, 0], "further_charges_may_be_stable": true, "transition_levels": [{"charges": "+1/0", "above_valence_band_eV": 6.16, "below_conduction_band_eV": 0.02, "kind": "shallow donor"}]}, "structure": {"cell": {"a": 3.299, "b": 10.991, "c": 10.884}, "sites": [["Ca", "4c", 0, 0.1122, 0.25], ["Y", "8f", 0, 0.3677, 0.0745], ["O", "4a", 0, 0, 0], ["O", "4c", 0, 0.4673, 0.25], ["O", "8f", 0, 0.2673, 0.6133]], "relaxed_in": "r²SCAN", "starting_structure": "a calculated one from the Materials Project"}, "ground_state": {"method": "r²SCAN", "program": "our DFT code", "energy_above_hull_meV_per_atom": 74, "magnetic_order": "none"}, "notes_on_the_results": {"notes": ["VASP then ran DD-RSH-CAM on two of the defect's structures and on the perfect cell, with the atoms held. Those are the states that were stable in r²SCAN or might become so, and the hybrid hasn't tested any other charge. The valence-band top is the perfect cell's highest level, moved by r²SCAN's step from its k-point to the true top, and the gap of 6.2 eV is DD-RSH-CAM's by our DFT code. DD-RSH-CAM's share of exact exchange falls from 100% at short range to 26% at long range, which is the inverse of the crystal's electronic permittivity, and is half way between at 0.3 Å.", "As the Fermi level rises through the gap, the defect's charge goes from +1 to 0. (+1/0) is shallow: no deeper state of its electron was found, and a hydrogen-like model with a calculated band mass of 0.81 free-electron masses binds it by roughly 0.019 eV. No negative state was found to be stable in the gap.", "Counting from the valence-band top, the study from r²SCAN's energies, in HSE06's gap of 4.7 eV, has (+1/0) shallow, about 0.019 eV from the conduction-band bottom by a hydrogen-like model.", "At a charge of +1, it has 6 O at 2.24 to 2.48 Å, where Ca had 6 O at 2.29 to 2.59 Å.", "In DD-RSH-CAM some of the charge is in a band at a charge of 0, so that state is left out.", "At a charge of −1 the extra electrons spread widely from each of the search's usual starting structures that settled in PBEsol, whose conduction band lies too low. So four distorted starting structures were relaxed again at a k-point where that band lies 0.67 eV higher. None gave a settled structure with those electrons localised in the gap. A DX centre isn't ruled out.", "These further numbers aren't settled. A state at a charge of 0 isn't counted, since some of the charge is in a band. If it is counted, then by DD-RSH-CAM's own states, at +1 and 0, (+1/0) lies 0.19 eV below the conduction-band bottom. The energy of so spread an electron depends on the cell. At its one k-point, the perfect crystal's lowest empty level lies 0.39 eV above the conduction-band bottom, and the electron gains up to 0.46 eV by exchange with itself.", "A shallow level's depth isn't the hybrid's own, since the model takes its mass and permittivity from the study in r²SCAN. In our tests on nine oxides of Zn, Cd or main-group metals, DD-RSH-CAM's gap was always wider than the measured one, by 0.7 eV on average. So this gap may be too wide, and levels may lie nearer one edge or both than is given.", "The remaining notes are on the crystal's structure and ground state.", "Another structure of this formula, one from the Materials Project in space group Fd-3m, lies 17 meV per atom below the crystal."], "on_the_method": {"known_error": "This sort of defect wasn't checked systematically, but donors' levels deeper than 0.1 eV were 0.4 eV from measured ones on average, and anion vacancies' 0.2 eV."}}, "run_times": {"this_property": ["Our DFT code, r²SCAN DFPT permittivity and Born charges with their ground state (14 atoms, 81 k-points, further k-points of its own for the field's response): 12 s on 16 vCPUs (AMD EPYC).", "Our DFT code, RPA@r²SCAN dielectric matrix at one q-point with its ground state (14 atoms, 5 k-points, 823 empty bands, 150 eV screening cutoff): 19 s on 16 vCPUs (Intel Xeon).", "Our DFT code, DD-RSH-CAM single point (14 atoms, 24 k-points): 35 s on 16 vCPUs (Intel Xeon).", "Our DFT code, r²SCAN single point (14 atoms, 81 k-points): 7 s on 4 vCPUs (AMD EPYC).", "Our DFT code, HSE06 single point (14 atoms, 24 k-points): 10 s on 16 vCPUs (AMD EPYC).", "Our DFT code, r²SCAN single point with band energies (14 atoms, 96 k-points, bands at 4 k-points): 7 s on 4 vCPUs (AMD EPYC).", "Our DFT code, r²SCAN DFPT Γ-point phonons, permittivity and Born charges with their ground state (14 atoms, 81 k-points, further k-points of its own for the field's response): 35 s on 16 vCPUs (AMD EPYC).", "pydefect, finite-size charge corrections, 12 runs: 2 to 3 s each on 4 vCPUs (AMD EPYC), summing to 25 s.", "Its runs, timed or not, include those on the perfect crystal, and the semilocal search for the defect's structures."]}}